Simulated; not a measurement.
{"formula": "BaRh2Ge2", "space_group": "I4/mmm", "property": "pair of antisites", "of": {"defect": "Ge and Rh on each other's sites", "charge": 0}, "method": {"name": "r²SCAN supercell, relaxed in a fixed cell", "program": "dft", "known_error": "It wasn't checked against measurement; in our tests larger cells changed it by up to 0.52 eV, and may change it by more where the two atoms aren't neighbours or leave their sites."}, "notes": ["Two nearby atoms of unlike elements, from among Ba, Ge and Rh, were exchanged in a supercell of 50 atoms that repeats every 9.4 Å, and all atoms were relaxed in the fixed cell."], "caution": "The crystal's structure or ground state is in some doubt; see the notes after the results.", "values": {"energy_to_exchange_two_nearby_atoms_eV": 4.42}, "structure": {"cell": {"a": 4.186, "c": 12.213}, "sites": [["Ba", "2a", 0, 0, 0], ["Rh", "4d", 0, 0.5, 0.25], ["Ge", "4e", 0, 0, 0.3513]], "relaxed_in": "r²SCAN", "starting_structure": "a calculated one from the Materials Project"}, "ground_state": {"method": "r²SCAN", "program": "dft", "energy_above_hull_meV_per_atom": 0, "magnetic_order": "none"}, "notes_on_the_results": {"notes": ["The cheapest pair that stays exchanged is Ge–Rh (5.30 Å), whose exchange takes 4.42 eV.", "The mean distance to the atoms that were nearest to each site goes from 2.43 to 2.77 Å with Rh on Ge's site (4 Rh) and from 2.43 to 2.54 Å with Ge on Rh's site (4 Ge). The distances that shorten by 0.4 Å or more, to under 3.6 Å, are 1 Ge–Rh from 3.63 to 2.39 Å and 1 Ge–Rh from 4.19 to 3.60 Å. One Rh atom moves by 0.8 Å.", "A learned potential (PET-OMat) gave DFT its first guesses, and found no other low minimum by pushing the atoms around this pair, leaving aside any in which it goes back. Also relaxed: Ge–Rh (4.84 Å), 0.18 eV higher. That comparison is only on the relaxation's coarser k-points. Ge–Rh (2.43 Å), Ba–Rh (3.70 Å) and Ba–Ge (3.47 Å) don't count, since on relaxing one of the two atoms goes back to its own site. But the exchange of Ge–Rh (2.43 Å) then leaves another defect, with an atom of Rh 3.1 Å from the nearest Rh site. That takes only about 2.5 eV, on the relaxation's k-points and with no further check, so the crystal may disorder more easily than its swap suggests. Further pairs were relaxed only with that potential, which puts Ba–Ge (4.29 Å) and Ba–Rh (5.59 Å) higher, though it can misrank them.", "The remaining notes are on the crystal's structure and ground state.", "Learned potentials relaxed some other structures of this formula and put them higher, and DFT didn't calculate them, so one may still be lower."]}, "run_times": {"this_property": ["The learned potential PET-OMat, relaxations of a supercell with an antisite pair, 2 runs (50 atoms): 39 s (4 defect positions) and 47 s (3 defect positions) on 16 vCPUs.", "r²SCAN relaxation in a fixed cell, 6 runs (50 atoms, 18 k-points): from 42 s (5 steps) to 2.4 min (20 steps) on 16 vCPUs (AMD EPYC), summing to 7.5 min.", "r²SCAN single point, 12 runs: from 16 s (5 atoms, 1,500 k-points) to 5.2 min (50 atoms, 150 k-points) on 16 vCPUs, summing to 22 min.", "r²SCAN single point (5 atoms, 180 k-points): 11 s on 4 vCPUs (AMD EPYC).", "Together these used 8.3 vCPU-hours.", "Its runs, timed or not, include those on the perfect crystal."]}}